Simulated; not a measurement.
{"material": "amorphous Si₃₄Al₂₃B₂₂Li₂₁ oxide", "family": "silicate glasses and oxynitrides", "design": {"base": "Si", "second": "Al", "second_percent": 23, "third": "Li", "third_percent": 21, "fourth": "B", "fourth_percent": 22, "nitrogen": 0}, "nominal_atomic_percent": {"Al": 9.35, "B": 8.94, "Li": 8.54, "O": 59.35, "Si": 13.82}, "method": "One cell of this glass, which learned potentials quenched from the melt and DFT then relaxed. One cell's values scatter about the glass's. Springs kept the hot anions from pairing. So fast a quench leaves more disorder than a real glass has, and the composition may really crystallise or unmix. VASP then calculated the cells in r²SCAN+rVV10 at one k-point, without spin. A cell counts as relaxed if no force is over 0.15 eV/Å. A learned potential proposes how the ions follow a strain or a field, and directions in which it slides are pinned. That can leave one cell's modulus a fifth too high. The moduli are Voigt's averages, an upper bound. Neighbours are counted within 1.32 times the cation's usual distance to its three nearest anions, and their means are over the cations. The mean bond length averages each kind of bond's median. The formation energy is from the elements' crystals and molecules, whose runs had their own cutoff and k-meshes, with no correction. The electrons' responses are plain r²SCAN's. The spectrum is of independent electrons on a finer mesh, with the empty bands raised by HSE06's shift. Tauc's line is fitted where α is 30,000 to 200,000 per cm, and no gap is given where it ends well below the cells' lowest transitions. The index is at 633 nm, from ε∞ in a finite field, with that spectrum's dispersion.", "check_against_measurements": {"summary": "Against measurements on dense films and bulk glasses of oxides and oxynitrides, this method's mean error, and its root-mean-square error in a change, were: density 1% low and 5% (45 cases); Young's modulus 18% low and 21% (29 cases); index 1% high and 3% (34 cases); dielectric constant κ 3% low and 37% (76 cases); Tauc gap 13% low and 23% (31 cases, and 1 with no value). Over amorphous materials of all sorts, they were 1% high and 2% for 50 bond lengths, and 1% high and 13% for 53 coordination numbers. No formation energy or thermal conductivity was compared.", "properties": {"density": {"bar": "met", "least_change_taken_as_resolved": "12%"}, "Young's modulus": {"bar": "missed, with an error in a change of 21% (23% among films), against a bar of 11% and 64% for predicting no change", "least_change_taken_as_resolved": "26%"}, "refractive index": {"bar": "missed, with an error in a change of 4.1% among films, against a bar of 3.5% and 19% for predicting no change", "least_change_taken_as_resolved": "7%"}, "dielectric constant κ": {"bar": "missed, with an error in a change of 37% (45% among films), against a bar of 15% and 90% for predicting no change", "least_change_taken_as_resolved": "57%"}, "Tauc gap": {"bar": "missed, with an error in a change of 23%, against a bar of 9% and 39% for predicting no change", "least_change_taken_as_resolved": "26%"}, "mean bond length": {"bar": "missed, with an error in a change of 2.7% among films, against a bar of 2% and 22% for predicting no change", "least_change_taken_as_resolved": "4%"}, "mean coordination number": {"bar": "missed, with an error in a change of 13% (15% among films), against a bar of 10% and 69% for predicting no change", "least_change_taken_as_resolved": "17%"}}}, "atoms_in_the_cell": {"Al": 9, "B": 9, "Li": 8, "O": 59, "Si": 14}, "density_g_per_cm3": 2.424, "youngs_modulus_gpa": 73.329, "mean_coordination": 3.95, "mean_bond_length_angstrom": 1.706, "formation_energy_ev_per_atom": -2.867, "static_dielectric_constant": 5.706, "refractive_index": 1.539, "tauc_gap_ev": 7.022, "bulk_modulus_gpa": 48.807, "shear_modulus_gpa": 29.341, "electronic_dielectric_constant": 2.342, "hse06_gap_between_levels_at_gamma_ev": 5.924, "failures": [], "structure_from_the_learned_potential": {"cubic_cell_side_angstrom": 10.594, "positions_angstrom": {"Al": [[0.202, 2.822, 5.831], [8.616, 7.776, 10.185], [8.487, 8.588, 7.124], [3.42, 9.288, 5.578], [8.505, 5.35, 7.831], [1.503, 0.711, 4.435], [8.819, 4.431, 10.303], [6.482, 0.492, 2.7], [2.731, 9.507, 10.157]], "B": [[1.294, 1.217, 1.88], [7.463, 10.305, 8.638], [0.186, 5.278, 1.592], [2.324, 2.562, 7.718], [7.885, 9.23, 4.417], [2.574, 7.952, 7.943], [2.928, 2.987, 4.443], [4.688, 5.652, 8.809], [3.924, 1.508, 6.041]], "Li": [[9.835, 10.587, 5.74], [5.139, 7.909, 9.144], [3.517, 3.481, 10.15], [6.246, 5.978, 0.711], [2.176, 4.952, 7.973], [5.112, 3.123, 7.725], [3.218, 9.516, 2.464], [10.498, 9.385, 9.125]], "O": [[0.42, 8.17, 2.869], [10.527, 5.205, 2.932], [4.958, 6.485, 7.62], [10.213, 8.347, 7.489], [1.9, 1.683, 0.751], [4.874, 3.393, 1.213], [6.351, 1.191, 0.847], [8.892, 3.638, 8.688], [10.559, 1.464, 1.971], [6.193, 10.105, 9.28], [10.281, 1.744, 9.694], [5.763, 9.515, 2.208], [0.766, 9.8, 4.967], [2.772, 8.494, 4.131], [7.324, 7.857, 0.739], [2.016, 0.515, 2.777], [6.9, 10.265, 4.586], [7.594, 7.071, 7.182], [3.239, 8.223, 9.104], [8.747, 8.995, 5.406], [5.089, 9.087, 5.986], [2.514, 8.823, 6.945], [5.79, 4.333, 3.456], [7.887, 8.481, 3.293], [1.493, 3.362, 7.014], [3.958, 4.528, 8.619], [5.381, 2.173, 9.567], [1.766, 6.805, 7.83], [8.363, 9.127, 8.96], [8.01, 1.023, 8.806], [2.133, 2.568, 9.109], [8.079, 5.551, 3.82], [5.334, 1.128, 6.293], [8.211, 0.674, 2.716], [9.899, 1.753, 7.023], [10.086, 5.751, 7.264], [8.52, 6.057, 9.577], [3.26, 3.486, 3.211], [10.183, 1.395, 4.518], [10.181, 4.45, 0.709], [6.037, 6.774, 2.597], [8.817, 3.163, 3.03], [5.383, 1.729, 3.21], [3.154, 0.454, 5.31], [5.19, 6.149, 9.93], [2.116, 8.734, 0.997], [10.192, 8.243, 0.237], [3.341, 1.752, 7.351], [6.931, 4.737, 7.197], [7.297, 3.821, 0.333], [1.645, 2.525, 4.647], [4.034, 10.565, 0.013], [7.274, 10.036, 7.152], [5.946, 6.32, 5.185], [3.934, 2.772, 5.317], [0.717, 7.164, 5.335], [1.041, 6.264, 1.142], [9.831, 4.114, 5.24], [1.457, 10.497, 9.45]], "Si": [[1.253, 1.453, 9.886], [0.785, 7.863, 1.313], [6.481, 5.731, 3.789], [9.33, 4.511, 3.788], [5.411, 0.584, 10.163], [6.726, 8.225, 2.184], [6.109, 2.787, 0.347], [6.076, 10.331, 6.041], [0.382, 7.024, 6.92], [9.4, 1.652, 3.085], [1.137, 8.36, 4.314], [6.28, 6.158, 6.752], [9.247, 2.023, 8.469], [4.831, 3.185, 2.874]]}}, "structure_relaxed_by_dft": {"cubic_cell_side_angstrom": 10.588, "positions_angstrom": {"Al": [[0.194, 2.814, 5.828], [8.608, 7.774, 10.177], [8.486, 8.584, 7.116], [3.424, 9.287, 5.572], [8.491, 5.348, 7.832], [1.508, 0.706, 4.439], [8.819, 4.434, 10.298], [6.476, 0.485, 2.709], [2.733, 9.502, 10.152]], "B": [[1.308, 1.21, 1.89], [7.465, 10.302, 8.635], [0.203, 5.277, 1.598], [2.32, 2.563, 7.714], [7.883, 9.222, 4.405], [2.576, 7.947, 7.935], [2.917, 2.993, 4.438], [4.675, 5.646, 8.798], [3.927, 1.514, 6.039]], "Li": [[9.831, 10.586, 5.762], [5.147, 7.909, 9.137], [3.481, 3.514, 10.175], [6.247, 5.957, 0.708], [2.184, 4.956, 7.928], [5.112, 3.11, 7.724], [3.252, 9.503, 2.454], [10.484, 9.389, 9.131]], "O": [[0.409, 8.177, 2.869], [10.527, 5.188, 2.939], [4.937, 6.489, 7.608], [10.216, 8.352, 7.479], [1.906, 1.694, 0.759], [4.873, 3.394, 1.206], [6.352, 1.185, 0.85], [8.88, 3.639, 8.684], [10.561, 1.439, 1.978], [6.186, 10.094, 9.265], [10.271, 1.752, 9.711], [5.743, 9.508, 2.208], [0.771, 9.794, 4.975], [2.776, 8.488, 4.128], [7.31, 7.852, 0.728], [2.037, 0.511, 2.785], [6.894, 10.263, 4.575], [7.577, 7.076, 7.186], [3.237, 8.218, 9.1], [8.742, 8.98, 5.397], [5.094, 9.091, 5.987], [2.523, 8.818, 6.936], [5.778, 4.326, 3.464], [7.874, 8.468, 3.281], [1.487, 3.361, 7.006], [3.947, 4.52, 8.599], [5.39, 2.171, 9.554], [1.763, 6.799, 7.821], [8.366, 9.127, 8.955], [8.002, 1.032, 8.81], [2.124, 2.568, 9.105], [8.07, 5.543, 3.795], [5.343, 1.143, 6.291], [8.206, 0.654, 2.708], [9.91, 1.741, 7.037], [10.066, 5.752, 7.256], [8.508, 6.056, 9.572], [3.25, 3.487, 3.201], [10.17, 1.392, 4.525], [10.187, 4.466, 0.696], [6.024, 6.766, 2.588], [8.813, 3.15, 3.023], [5.368, 1.722, 3.201], [3.156, 0.457, 5.311], [5.187, 6.141, 9.918], [2.115, 8.738, 0.996], [10.183, 8.222, 0.24], [3.343, 1.755, 7.351], [6.918, 4.741, 7.194], [7.3, 3.823, 0.34], [1.637, 2.519, 4.645], [4.034, 10.556, 0.015], [7.287, 10.044, 7.144], [5.946, 6.33, 5.177], [3.929, 2.78, 5.312], [0.721, 7.151, 5.326], [1.072, 6.264, 1.168], [9.805, 4.103, 5.246], [1.457, 10.494, 9.448]], "Si": [[1.253, 1.455, 9.891], [0.789, 7.862, 1.316], [6.471, 5.727, 3.781], [9.32, 4.5, 3.787], [5.411, 0.581, 10.157], [6.711, 8.215, 2.174], [6.111, 2.784, 0.345], [6.084, 10.337, 6.036], [0.378, 7.019, 6.91], [9.395, 1.635, 3.085], [1.138, 8.355, 4.312], [6.265, 6.167, 6.747], [9.243, 2.025, 8.477], [4.822, 3.183, 2.866]]}}, "run_times": ["melt and quench on the learned potential PET-MAD-S 1.6 (with VASP's single points, to correct its pressure), 6 runs (99 to 103 atoms): 6,355 to 7,260 s each on 4 vCPUs (AMD EPYC, Intel Xeon).", "r²SCAN+rVV10 relaxation in VASP, 6 runs (99 to 103 atoms): 197 to 333 s each on 16 vCPUs (AMD EPYC).", "r²SCAN response to a field in VASP, 4 runs (99 to 103 atoms): 1,161 to 3,695 s each on 16 vCPUs (AMD EPYC).", "r²SCAN+rVV10 force constants in VASP, 4 runs (99 to 103 atoms): 403 to 644 s each on 16 vCPUs (AMD EPYC, Intel Xeon).", "r²SCAN+rVV10 elastic constants in VASP, 6 runs (99 to 103 atoms): 597 to 985 s each on 16 vCPUs (AMD EPYC, Intel Xeon).", "HSE06 levels in VASP, 4 runs (99 to 103 atoms): 110 to 113 s each on 16 vCPUs (AMD EPYC, Intel Xeon).", "r²SCAN optical spectrum in VASP, 4 runs (99 to 103 atoms): 379 to 592 s each on 16 vCPUs (AMD EPYC, Intel Xeon).", "r²SCAN response to a field in VASP (again, by damped steps, as the Born charges had missed their sum rule) (103 atoms): 1,988 s on 16 vCPUs (AMD EPYC)."]}